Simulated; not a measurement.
{"formula": "CaZn2Si2O7·H2O", "space_group": "Aea2", "property": "band gap under pressure", "method": {"name": "r²SCAN, from cells of slightly less and more volume with the shape and atoms relaxed, at 0 K", "program": "dft", "known_error": "In our tests of r²SCAN on nine mostly stiff crystals without moments, the gap's dE/d ln V was on average 1.0 eV from the measured one and its dE/dP 7 meV per GPa, though a soft crystal's error per GPa can be many times that."}, "notes": ["The remaining notes are on the crystal's structure and ground state.", "The gap in r²SCAN is typically 20 to 30% too narrow, by our tests."], "structure": {"cell": {"a": 12.492, "b": 6.292, "c": 8.537}, "sites": [["Ca", "4a", 0, 0, 0], ["Zn", "8b", 0.2472, 0.2421, 0.3824], ["H", "8b", 0.0469, 0.421, 0.8392], ["Si", "8b", 0.1183, 0.0038, 0.6227], ["O", "4a", 0, 0, 0.2684], ["O", "4a", 0, 0, 0.7133], ["O", "8b", 0.122, 0.3014, 0.0042], ["O", "8b", 0.128, 0.2243, 0.5272], ["O", "8b", 0.2069, 0.4936, 0.2628]], "relaxed_in": "r²SCAN", "starting_structure": "a measured one from the Crystallography Open Database"}, "values": {"gap_slope_with_pressure_meV_per_GPa": 48.7, "gap_slope_with_log_volume_eV": -4.92, "least_direct_gap_slope_with_log_volume_eV": -5.04, "hydrostatic_bulk_modulus_GPa": 101}, "ground_state": {"method": "r²SCAN", "program": "dft", "energy_above_hull_meV_per_atom": 2, "band_gap_eV": 4.28, "magnetic_order": "none"}, "notes_on_the_results": {"notes": ["With 2% less and more volume (steps of 0.02 in ln V), and the shape and atoms relaxed, the pressure changes by +2.10 and −1.94 GPa, which is a bulk modulus of 101 GPa. Each 1% of volume changes a by 0.40%, b by 0.35% and c by 0.25%.", "The r²SCAN gap changes by +96 meV when squeezed and by −101 meV when stretched, so dE/d ln V is −4.92 eV and dE/dP is 48.7 meV per GPa.", "The least direct gap changes by +100 meV when squeezed and by −101 meV when stretched, so its dE/d ln V is −5.04 eV and its dE/dP is 49.9 meV per GPa."]}, "run_times": {"this_property": ["r²SCAN relaxation in a fixed cell, 6 runs (30 atoms, 147 k-points): from 38 s (3 steps) to 1.9 min (5 steps) on 16 vCPUs (Intel Xeon), summing to 5.8 min.", "r²SCAN single point with band energies, 3 runs (30 atoms, 30 k-points, bands at 20 k-points): 16 to 17 s each on 16 vCPUs (Intel Xeon), summing to 50 s.", "Together these used 1.8 vCPU-hours."]}}